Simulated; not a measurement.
{"formula": "NbSbO4", "space_group": "Pnna", "property": "relaxed structure and formation energy", "method": {"name": "r²SCAN", "program": "dft", "known_error": "On oxides and halides in our tests, it missed measured formation enthalpies by 0.07 eV per atom and volumes by 1% on average. Its competing phases and elements may have used any of our builds. Put on one zero, their energies agreed within 0.13 meV per atom in nine of ten, but about one magnetic run in fifty ended in another state."}, "notes": ["A learned potential took the relaxation's first steps, and DFT finished it. No distortion of lower symmetry was looked for, except any that an order of spins or orbitals brings, so the crystal may be unstable against one.", "The values with spin–orbit coupling rest on a further run, with no atom moved. All the others leave it out.", "The hull is built from a list of measured and predicted phases of these elements, in the same method. Most of those were relaxed by a learned potential and then loosely by DFT, which in a few left the potential's cell as it was.", "In our tests the cohesive energies of 22 transition metals missed by 0.4 eV per atom on average, and a compound carries its elements' errors in proportion.", "A label such as O1 counts that element's sites, in the structure's order.", "The formation energy is relative to bcc Nb, rhombohedral Sb and O₂ molecules.", "The gap in r²SCAN is typically 20 to 30% too narrow, by our tests."], "values": {"formation_energy_eV_per_atom": -2.3, "energy_above_hull_meV_per_atom": 0, "cohesive_energy_eV_per_atom": 5.69, "band_gap_eV": 2.82, "gap_is_direct": false, "least_direct_gap_eV": 3.04, "density_g_per_cm3": 5.58, "volume_Å3_per_atom": 13.82, "magnetic_order": "none", "formation_energy_with_spin_orbit_eV_per_atom": -2.294, "band_gap_with_spin_orbit_eV": 2.81, "least_direct_gap_with_spin_orbit_eV": 3.02, "dimensions_of_bonding": 3, "is_polar": false, "nearest_neighbours_Å": {"Nb–O": 1.85, "Sb–O": 2.02}, "neighbours": {"Nb": "6 O (2 at 1.85, 2 at 2.05 and 2 at 2.11 Å) [NbO₆ octahedron, uneven bonds, angles 80 to 101°]", "Sb": "6 O (2 at 2.02, 2 at 2.23 and 2 at 2.85 Å)", "O1": "2 Sb at 2.02 and 2.23 Å and 1 Nb at 2.05 Å", "O2": "2 Nb at 1.85 and 2.11 Å (143° apart) and 1 Sb at 2.85 Å"}, "shortest_distances_of_other_pairs_Å": {"Sb–Sb": 3.39, "Nb–Sb": 3.68, "Nb–Nb": 3.75}, "lowest_mixture_of_other_formulas": [{"formula": "Nb2O5", "space_group": "C2/c", "share_of_atoms": 0.583, "formation_energy_eV_per_atom": -2.889, "structure_is_from": "the Materials Project"}, {"formula": "Sb2O3", "space_group": "Fd-3m", "share_of_atoms": 0.417, "formation_energy_eV_per_atom": -1.406, "structure_is_from": "the Materials Project"}], "energy_above_that_mixture_meV_per_atom": -30}, "measured": ["Measured on SbNbO4 (Pna21): band gap 3.1 eV (powder).", "Measured on NbSbO4 (Pna21): band gap 3.1 eV (powder, diffuse reflectance).", "Measured on SbNbO4 (Pna21): band gap 3.12 eV (powder).", "Measured on SbNbO4 (stibiocolumbite, Pna21): density 5.68 g/cm³.", "Measured on SbNbO4 (stibiocolumbite, Pna21): density 5.68 g/cm³ (calculated from unit cell, X-ray).", "Measured on NbSbO4 (Pna21): volume 13.47 Å³/atom (diffraction)."], "structure": {"cell": {"a": 5.585, "b": 11.889, "c": 4.994}, "sites": [["Nb", "4d", 0.1358, 0.25, 0.25], ["Sb", "4c", 0.25, 0, 0.6929], ["O", "8e", 0.0792, 0.0949, 0.4175], ["O", "8e", 0.1537, 0.6991, 0.5078]], "relaxed_in": "r²SCAN", "before_relaxation": {"source": "a calculated one from the Materials Project", "space_group": "Pnna", "cell": {"a": 5.608, "b": 11.913, "c": 5.016}, "sites": [["Nb", "4d", 0.1336, 0.25, 0.25], ["Sb", "4c", 0.25, 0, 0.6928], ["O", "8e", 0.0762, 0.0946, 0.4203], ["O", "8e", 0.1557, 0.6971, 0.5097]]}}, "notes_on_the_results": {"notes": ["Through its 6 O, Nb shares edges with 2 Sb, and corners with 4 Nb (Nb–O–Nb 143°) and 4 Sb. Through its 6 O, Sb shares edges with 2 Nb and 2 Sb, and corners with 4 Nb.", "Another structure of this formula, a measured one (COD 1530606) in space group Pna2_1, lies 2 meV per atom below the crystal, which counts as a tie, and has nearly the same volume.", "The relaxed crystal is itself among the listed phases, one from the Materials Project, and the Materials Project or the COD lists a sample in its space group.", "No moments survive from a start with parallel spins.", "The band gap is indirect, from a point near k = (0, 0, 0.17) to a point near k = (0.5, 0.17, 0.5). The least direct gap lies at Γ. Here k is in the reciprocal axes of the conventional cell."]}, "run_times": {"relaxation_and_ground_state": ["The learned potential PET-MAD, first guess at the structure, which DFT may not use (24 atoms): 13 s on 4 vCPUs (Intel Xeon).", "r²SCAN single point, 2 runs (24 atoms): 6 s (18 k-points) and 20 s (24 k-points, spin-polarised) on 4 vCPUs (AMD EPYC).", "r²SCAN single point (24 atoms, 120 k-points): 12 s on 16 vCPUs (AMD EPYC).", "r²SCAN relaxation (24 atoms, 24 k-points, 7 steps): 24 s on 4 vCPUs (AMD EPYC).", "r²SCAN single point with band energies, 2 runs (24 atoms, 24 k-points): 9 s (bands at 41 k-points) and 19 s (bands at 72 k-points) on 16 vCPUs.", "r²SCAN+SOC single point with band energies (24 atoms, 18 k-points, bands at 14 k-points): 16 s on 16 vCPUs (AMD EPYC).", "Together these used 19 vCPU-minutes."]}}